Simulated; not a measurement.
{"formula": "LiVCoAl", "space_group": "F-43m", "property": "refractive index and optical absorption", "method": {"name": "r²SCAN by independent particles, moved to HSE06's gap, without excitons, local fields, phonons or spin–orbit coupling", "program": "dft", "known_error": "In our tests on 54 crystals with direct gaps over 1.2 eV, it missed the refractive index measured below the gap by 3% on average, while Abbe numbers were about a quarter too high, and absorption near the edge was often only half the measured."}, "notes": ["The onsets share the error of HSE06's gap. In our tests on eight compounds of Cr, Fe, Co or Ni without moments, HSE06's gap was always wider than the measured one, by 0.5 to 2.3 eV, about as much as it lay above plain r²SCAN's.", "The remaining notes are on the crystal's structure and ground state.", "r²SCAN puts the magnetic metals Cr, Fe and Co too low in energy beside many of their compounds, so one that has been made can seem unstable, most of all where that element is among its competing phases.", "In an intermetallic compound, boride, carbide or silicide of a transition metal, the gap in r²SCAN can be too wide as well as too narrow."], "caution": "Some of these results are doubtful; see the notes after them.", "values": {"refractive_index_at_long_wavelengths": 5.36, "electronic_permittivity": 28.7, "refractive_index_at_589_nm": 4.69, "abbe_number": null, "onset_of_direct_absorption_at_1_per_μm_eV": 1.31, "onset_above_band_gap_eV": 0.35, "onset_of_direct_absorption_at_10_per_μm_eV": 1.41, "direct_absorption_at_589_nm_per_μm": 110, "efficiency_of_an_ideal_solar_cell_0.5_μm_thick_by_direct_absorption_percent": 21.8}, "structure": {"cell": {"a": 5.724}, "sites": [["Li", "4a", 0, 0, 0], ["V", "4c", 0.25, 0.25, 0.25], ["Co", "4b", 0.5, 0.5, 0.5], ["Al", "4d", 0.75, 0.75, 0.75]], "relaxed_in": "r²SCAN", "starting_structure": "a calculated one from the Alexandria database"}, "ground_state": {"method": "r²SCAN", "program": "dft", "energy_above_hull_meV_per_atom": 84, "magnetic_order": "none"}, "notes_on_the_results": {"notes": ["Every transition is moved up by 0.29 eV, which makes the least direct gap 1.28 eV, as in HSE06. The band gap in HSE06 is 0.96 eV, and without phonons nothing is absorbed between the two.", "The transition across r²SCAN's least direct gap, at W, is weak: its Kane energy 2|p|²/m is 0.19 eV, as a mean over polarisations. The first transition at that point whose mean Kane energy is 1 eV or more lies 0.13 eV higher.", "Up to 8 eV, the mean ε₂, smoothed by 0.1 eV, has peaks of 76 at 1.8 eV and 8.9 at 6.8 eV.", "Light of 589 nm lies above the direct gap, so the index there is the real part of a complex one, which we haven't tested and which can change fast with the wavelength. The index doesn't rise from 656 nm to 486, where it is 5.75 and 2.39, so it has no Abbe number.", "Sunlight (AM1.5G) offers 50.5 mA/cm² above the band gap of 0.96 eV, of which a film 500 nm thick on a mirror, with no reflection at its front, absorbs 35.7 by direct transitions. With only the radiative loss of a perfect absorber with that gap, a film's efficiency would be 21.8%. With so indirect a gap a real film also absorbs with a phonon's help, as silicon does, and could be far more efficient."]}, "run_times": {"this_property": ["HSE06 single point with band energies (4 atoms, 7×7×7 k-mesh, bands at 4 k-points): 14 s on 16 vCPUs (Intel Xeon).", "r²SCAN single point with independent-particle optics (4 atoms, 9×9×9 k-mesh, 40 bands, k·p interpolation between the k-points): 19 s on 4 vCPUs (Intel Xeon).", "r²SCAN single point with independent-particle optics (4 atoms, 9×9×9 k-mesh, 1 k-point for the optics, 16 empty bands): 8 s on 4 vCPUs (Intel Xeon).", "Together these used 5.5 vCPU-minutes."]}}